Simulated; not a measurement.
{"formula": "Cs2SnSb2S6", "space_group": "P-3", "property": "electric field gradients and quadrupole couplings", "method": {"name": "r²SCAN+rVV10", "program": "dft", "known_error": "In our tests on 74 crystals, 83 quadrupole couplings of various elements lay typically 10% from the measured ones, and within 25% four times in five, though small ones can be far off."}, "notes": ["The gradients are for atoms at rest. Vzz is the tensor's principal value of largest size. A coupling is the size of eQVzz/h, for the isotope's tabulated quadrupole moment Q (Stone, IAEA, INDC(NDS)-0833, 2021).", "Spin–orbit coupling is left out, which can move the gradients at and beside Sn and Sb. In our tests it moved some heavy elements' by next to nothing, and Bi's in Bi₂Se₃ by over half.", "The remaining notes are on the crystal's structure and ground state.", "The gap in r²SCAN+rVV10 is typically 20 to 30% too narrow, by our tests."], "caution": "Some of these results are doubtful; see the notes after them.", "values": {"sites": {"Cs": {"Vzz_1e21_V_per_m2": -4.98, "asymmetry": 0.0, "isotope": "133Cs", "quadrupole_coupling_size_MHz": 0.413, "highest_NQR_line_MHz": 0.089}, "Sn": {"Vzz_1e21_V_per_m2": -1.28, "asymmetry": 0.0}, "Sb": {"Vzz_1e21_V_per_m2": -29.0, "asymmetry": 0.0, "Vzz_axis": "along c", "isotope": "121Sb", "quadrupole_coupling_size_MHz": 381, "highest_NQR_line_MHz": 114}, "S": {"Vzz_1e21_V_per_m2": -12.7, "asymmetry": 0.84, "isotope": "33S", "quadrupole_coupling_size_MHz": 21.3, "highest_NQR_line_MHz": 11.8}}}, "structure": {"cell": {"a": 6.945, "c": 7.915}, "sites": [["Cs", "2d", "1/3", "2/3", 0.4212], ["Sn", "1a", 0, 0, 0], ["Sb", "2d", "1/3", "2/3", 0.9563], ["S", "6g", 0.116, 0.3271, 0.7937]], "relaxed_in": "r²SCAN+rVV10", "starting_structure": "a calculated one, made by putting other elements into a structure from the Materials Project or the Crystallography Open Database and relaxing it with the learned potential PET-OMat"}, "ground_state": {"method": "r²SCAN+rVV10", "program": "dft", "energy_above_hull_meV_per_atom": 0, "magnetic_order": "none"}, "notes_on_the_results": {"notes": ["By Löwdin's projections, Sb's p orbital along the axis of Vzz holds 1.03 electrons, and the two across it 0.74 each on average. These counts move charge from anions to cations, so they compare only between sites with like neighbours, and to about 0.03 electron. In our tests such counts followed large changes of a gradient, but not always those of about 10%.", "Where the asymmetry is near 1, Vzz's sign and axis say little."]}, "run_times": {"this_property": ["r²SCAN+rVV10 single point with electric field gradients (11 atoms, 135 k-points): 34 s on 4 vCPUs (Intel Xeon).", "r²SCAN+rVV10 single point (11 atoms, 135 k-points): 43 s on 4 vCPUs (Intel Xeon).", "Together these used 5.1 vCPU-minutes."]}}